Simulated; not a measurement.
{"formula": "Ba2GeAsN", "space_group": "P2_1/m", "property": "refractive index and optical absorption", "method": {"name": "r²SCAN+rVV10 by independent particles, moved to HSE06's gap, without excitons, local fields, phonons or spin–orbit coupling", "program": "dft", "known_error": "In our tests on 54 crystals with direct gaps over 1.2 eV, it missed the refractive index measured below the gap by 3% on average, while Abbe numbers were about a quarter too high, and absorption near the edge was often only half the measured."}, "notes": ["Coordinates of k are in the reciprocal axes of the conventional cell."], "caution": "The crystal's structure or ground state is in some doubt; see the notes after the results.", "values": {"refractive_index_at_long_wavelengths": 3.36, "electronic_permittivity": 11.3, "refractive_index_at_589_nm": 3.38, "refractive_index_at_589_nm_by_polarisation": {"at 5° from c": 2.97, "along b": 3.47, "nearly perpendicular to the bc plane": 3.7}, "birefringence_at_long_wavelengths": 0.912, "birefringence_at_589_nm": 0.735, "abbe_number": null, "onset_of_direct_absorption_at_1_per_μm_eV": 0.76, "onset_above_band_gap_eV": 0.28, "onset_of_direct_absorption_at_10_per_μm_eV": 1.44, "direct_absorption_at_589_nm_per_μm": 34, "efficiency_of_an_ideal_solar_cell_0.5_μm_thick_by_direct_absorption_percent": 11.2}, "structure": {"cell": {"a": 7.047, "b": 4.158, "c": 9.607, "beta": 110.07}, "sites": [["Ba", "2e", 0.197, 0.25, 0.3886], ["Ba", "2e", 0.7572, 0.25, 0.9789], ["Ge", "2e", 0.1649, 0.25, 0.709], ["As", "2e", 0.5969, 0.25, 0.2736], ["N", "2e", 0.0327, 0.25, 0.8443]], "relaxed_in": "r²SCAN+rVV10", "starting_structure": "a calculated one from the Alexandria database"}, "ground_state": {"method": "r²SCAN+rVV10", "program": "dft", "energy_above_hull_meV_per_atom": 95, "magnetic_order": "none"}, "notes_on_the_results": {"notes": ["Every transition is moved up by 0.29 eV, which makes the least direct gap 0.68 eV, as in HSE06. The band gap in HSE06 is 0.48 eV, and without phonons nothing is absorbed between the two.", "The transition across r²SCAN+rVV10's least direct gap, at a point near k = (0.55, 0, −0.32), is weak: its Kane energy 2|p|²/m is 0.13 eV, as a mean over polarisations. The first transition at that point whose mean Kane energy is 1 eV or more lies 1.07 eV higher.", "Some polarisation reaches 1 per μm at 0.69 eV, and at 0.82 eV all of them do, a spread of 0.13 eV. The first polarisation lies at 34° from c and the last at 19° from a, 84° apart.", "Up to 8 eV, the mean ε₂, smoothed by 0.1 eV, has peaks of 11 at 2.1 eV and 8.5 at 5.1 eV.", "Light of 589 nm lies above the direct gap, so the index there is the real part of a complex one, which we haven't tested and which can change fast with the wavelength. The mean index doesn't rise from 656 nm to 486, where it is 3.74 and 2.98, so it has no Abbe number.", "Sunlight (AM1.5G) offers 66.8 mA/cm² above the band gap of 0.48 eV, of which a film 500 nm thick on a mirror, with no reflection at its front, absorbs 56.3 by direct transitions. With only the radiative loss of a perfect absorber with that gap, a film's efficiency would be 11.2%.", "The onsets share the error of HSE06's gap. In our tests on 27 semiconductors to which it gave under 1 eV, HSE06 missed the measured gap by 0.2 eV on average.", "The remaining notes are on the crystal's structure and ground state.", "In r²SCAN+rVV10, a gap as narrow as this crystal's is often half the real one, or less."]}, "run_times": {"this_property": ["HSE06 single point with band energies, 3 runs (10 atoms, 70 k-points): from 24 s (bands at 6 k-points) to 42 s (bands at 13 k-points) on 16 vCPUs (AMD EPYC), summing to 94 s.", "r²SCAN+rVV10 single point with independent-particle optics (10 atoms, 120 k-points, 122 bands, k·p interpolation between the k-points): 42 s on 4 vCPUs (AMD EPYC).", "r²SCAN+rVV10 single point with independent-particle optics (10 atoms, 120 k-points, 1 k-point for the optics, 34 empty bands): 22 s on 4 vCPUs (AMD EPYC).", "Together these used 29 vCPU-minutes."]}}